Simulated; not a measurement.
{"formula": "TiRh6Zn5", "space_group": "Cmmm", "property": "optical response and colour of a metal", "method": {"name": "r²SCAN", "program": "dft", "known_error": "In our tests on 21 metals, its reflectance near 633 nm missed the measured one by 4 percentage points in the median, but by 19 to 28 in copper, TiN and AuAl₂, and in an earlier test by 38 in VN."}, "notes": ["The spectrum is that of independent particles, without local fields or spin–orbit coupling. The free electrons' damping isn't calculated, but taken as 0.1 eV. The transitions between bands are smeared by 0.1 eV, and their lifetimes, which would smooth peaks and dips, are left out.", "A reflectance is a flat surface's at normal incidence, and the colour is that of its mirror reflection in daylight. They and ε are means over polarisations. The film is free-standing and has that mean ε, and the sunlight is AM1.5G. The sphere is far smaller than the wavelength, and a value for a range is a mean over photon energy. The dip is the lowest clear local minimum from 390 to 750 nm, and its place is only rough.", "The lowest plasmon is taken as the first energy at which ε₁ rises through zero with an ε₂ under 2, or under 5 if that zero is sharp. The strongest peak of energy loss can lie far higher. Over 8 eV ε₁ often grazes zero, so the plasmon can be many eV wide, and another zero could have counted. Its energy hasn't been tested against measurement."], "structure": {"cell": {"a": 4.242, "b": 12.676, "c": 6.004}, "sites": [["Ti", "2a", 0, 0, 0], ["Rh", "4l", 0, 0.5, 0.2501], ["Rh", "8n", 0, 0.1662, 0.2497], ["Zn", "2d", 0, 0, 0.5], ["Zn", "4i", 0, 0.333, 0], ["Zn", "4j", 0, 0.3336, 0.5]], "relaxed_in": "r²SCAN", "starting_structure": "a calculated one from the Alexandria database"}, "values": {"unscreened_plasma_energy_of_free_electrons_eV": 4.81, "least_unscreened_plasma_energy_over_polarisations_eV": 4.36, "polarisation_of_plasmon_and_onset": "along a", "lowest_plasmon_eV": 18.87, "interband_onset_eV": null, "reflectance_percent": {"450 nm": 56, "550 nm": 51, "633 nm": 51, "650 nm": 51}, "permittivity_at_633_nm": {"ε1": 3.2, "ε2": 20}, "dip_in_reflectance": {"wavelength_nm": 570, "reflectance_percent": 51}, "interband_ε2": {"0.5 eV": 79, "0.75 eV": 35, "1 eV": 24, "1.25 eV": 21, "1.5 eV": 19, "2 eV": 19, "3 eV": 17, "5 eV": 7.4}, "colour_CIELAB": {"L*": 77, "a*": 1, "b*": -4, "C*": 4}, "sunlight_absorbed_by_an_opaque_piece_percent": 41, "daylight_through_a_10_nm_film_percent": 22, "width_of_hyperbolic_range_eV": 0.0, "absorption_of_a_small_sphere_in_water_um2_per_um3": {"400 to 700 nm": 13, "700 to 1350 nm": 6.4}, "mean_interband_ε2_from_800_to_2500_nm": 31}, "ground_state": {"method": "r²SCAN", "program": "dft", "energy_above_hull_meV_per_atom": 0, "magnetic_order": "none"}, "notes_on_the_results": {"notes": ["The free electrons' plasma energy is 4.81 eV (5.5 along a, 4.5 along b and 4.4 along c). The plasmon is given for light polarised along a, where the crystal conducts best. That polarisation's ε₁ first rises through zero at 1.65 eV, but with an ε₂ of 19 that is too damped to count as a plasmon. The lowest zero that is sharp, or has little loss, is the plasmon at 18.87 eV.", "For light polarised along a, the ε₂ of the transitions between bands is already over 1 at 0.3 eV, the lowest energy that is looked at, so no onset is given. A clear window, in which it stays under 1 just above the plasmon, is looked for only where the plasmon lies under 5 eV.", "At 633 nm, depending on the polarisation, it reflects 50% along a, 54% along b and 49% along c, a contrast of 5 points.", "The absorption of a small sphere of it in water has no strong, clear peak between 0.5 and 5 eV, but rises to 68 μm² per μm³ by 5 eV. The sphere's plasmon needs ε₁ near −3.5 and a small ε₂.", "From 7.38 eV to 7.83 eV, ε₁ is negative for one polarisation and positive for another, and that is the widest of several such stretches. But to count as hyperbolic it has to be larger in size than ε₂ in both, and no such range is 0.05 eV wide. Within that stretch it comes nearest at 7.61 eV, where ε is −0.07 + 3.8i along a, −0.25 + 3.7i along b and 0.26 + 3.8i along c."]}, "run_times": {"this_property": ["r²SCAN single point with independent-particle optics (12 atoms, 420 k-points, 86 empty bands, k·p interpolation between the k-points): 43 min on 4 vCPUs (Intel Xeon 6975P-C)."]}}